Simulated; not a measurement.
{"series": "Ta on Ge's site in different crystals, at a charge of −1, as a scatterer of heat", "what_changes": "the host, in order of its own conductivity", "about": "These values are gathered from the members' own records, and the series may have further members that aren't given here. A pair of members is compared in the methods that have both. The methods disagree on it if two put it in opposite orders, each by more than any stated margin, and it's otherwise too close to tell if one is within that margin. Signs are counted likewise. A percentage is null where the mean size is within the margin. Agreement between methods doesn't show that they're right.", "quantities": [{"quantity": "the thermal resistivity that 1e20 defects per cm³ add at 300 K, in m K/kW", "methods_and_checks": ["Each value is from VASP's force constants in that method, our T-matrix for one defect, and phono3py's Boltzmann equation, with our own sum over the three lowest branches. HSE06 and PBEsol take part of their force constants from r²SCAN, so the three aren't independent. Scattering by free carriers is left out, and for dopants that give them the measured added resistivity is typically four times r²SCAN's. For other impurities r²SCAN's is typically off by a factor of 1.6, either way. Both missed our pass mark of 1.5. Defects nearly always lower the conductivity, so the tally of signs says little here."], "members": [{"member": "Ge", "r²SCAN": 14.1, "HSE06": 13.9, "PBEsol": 18.6}, {"member": "ordered SiGe", "r²SCAN": 17.0, "HSE06": 16.2, "PBEsol": 18.5}], "agreement": {"all methods": {"on_each_member's_sign": {"agree": 2, "disagree": 0}, "on_each_pair's_order": {"agree": 0, "disagree": 1}}, "HSE06 against r²SCAN": {"on_each_member's_sign": {"agree": 2, "disagree": 0}, "on_each_pair's_order": {"agree": 1, "disagree": 0}, "mean_difference": -0.5, "mean_absolute_difference_as_percent_of_the_mean_size": 3.2, "mean_absolute_difference_in_changes_between_members_as_percent_of_their_mean_size": 20.7}, "PBEsol against r²SCAN": {"on_each_member's_sign": {"agree": 2, "disagree": 0}, "on_each_pair's_order": {"agree": 0, "disagree": 1}, "mean_difference": 3.0, "mean_absolute_difference_as_percent_of_the_mean_size": 19.3, "mean_absolute_difference_in_changes_between_members_as_percent_of_their_mean_size": 103.4}}}, {"quantity": "the fall in the conductivity, as a mean over directions, at 300 K with 1e20 defects per cm³, in per cent", "methods_and_checks": ["Each value is from VASP's force constants in that method, our T-matrix for one defect, and phono3py's Boltzmann equation, with our own sum over the three lowest branches. HSE06 and PBEsol take part of their force constants from r²SCAN, so the three aren't independent. Scattering by free carriers is left out, and for dopants that give them the measured added resistivity is typically four times r²SCAN's. For other impurities r²SCAN's is typically off by a factor of 1.6, either way. Both missed our pass mark of 1.5. Defects nearly always lower the conductivity, so the tally of signs says little here."], "members": [{"member": "Ge", "r²SCAN": 44.9, "HSE06": 46.9, "PBEsol": 47.4}, {"member": "ordered SiGe", "r²SCAN": 68.5, "HSE06": 68.4, "PBEsol": 66.5}], "agreement": {"margin": 1.0, "all methods": {"on_each_member's_sign": {"agree": 2, "disagree": 0}, "on_each_pair's_order": {"agree": 1, "disagree": 0}}, "HSE06 against r²SCAN": {"on_each_member's_sign": {"agree": 2, "disagree": 0}, "on_each_pair's_order": {"agree": 1, "disagree": 0}, "mean_difference": 0.95, "mean_absolute_difference_as_percent_of_the_mean_size": 1.9, "mean_absolute_difference_in_changes_between_members_as_percent_of_their_mean_size": 8.9}, "PBEsol against r²SCAN": {"on_each_member's_sign": {"agree": 2, "disagree": 0}, "on_each_pair's_order": {"agree": 1, "disagree": 0}, "mean_difference": 0.25, "mean_absolute_difference_as_percent_of_the_mean_size": 4.0, "mean_absolute_difference_in_changes_between_members_as_percent_of_their_mean_size": 19.1}}}, {"quantity": "the guest's mean stiffness against being moved alone, as a change in per cent from that of the atom that it replaces", "methods_and_checks": ["Each value is from VASP's force constants in that method, our T-matrix for one defect, and phono3py's Boltzmann equation, with our own sum over the three lowest branches. HSE06 and PBEsol take part of their force constants from r²SCAN, so the three aren't independent. Scattering by free carriers is left out, and for dopants that give them the measured added resistivity is typically four times r²SCAN's. For other impurities r²SCAN's is typically off by a factor of 1.6, either way. Both missed our pass mark of 1.5."], "members": [{"member": "Ge", "r²SCAN": 34.0, "HSE06": 29.0, "PBEsol": 37.0}, {"member": "ordered SiGe", "r²SCAN": 26.0, "HSE06": 22.0, "PBEsol": 28.0}], "agreement": {"margin": 2.0, "all methods": {"on_each_member's_sign": {"agree": 2, "disagree": 0}, "on_each_pair's_order": {"agree": 1, "disagree": 0}}, "HSE06 against r²SCAN": {"on_each_member's_sign": {"agree": 2, "disagree": 0}, "on_each_pair's_order": {"agree": 1, "disagree": 0}, "mean_difference": -4.5, "mean_absolute_difference_as_percent_of_the_mean_size": 15.0, "mean_absolute_difference_in_changes_between_members_as_percent_of_their_mean_size": 12.5}, "PBEsol against r²SCAN": {"on_each_member's_sign": {"agree": 2, "disagree": 0}, "on_each_pair's_order": {"agree": 1, "disagree": 0}, "mean_difference": 2.5, "mean_absolute_difference_as_percent_of_the_mean_size": 8.3, "mean_absolute_difference_in_changes_between_members_as_percent_of_their_mean_size": 12.5}}}]}